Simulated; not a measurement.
{"material": "Sn(100) on Zr-ended Zr₂SnC(0001) (211 MAX structure)", "family": "metal films on conducting carbides and nitrides", "design": {"metal": "Sn(100)", "substrate": "Zr2SnC(0001):Zr"}, "interface": "Sn(100) on Zr-ended Zr₂SnC(0001) (211 MAX structure)", "metal_structure": "β-tin", "model": "A clean film on a clean face, at 0 K. It is strained to a common cell with at least six of its atoms to a layer, and never to a smaller one or a multiple of that, even where the two lattices match, so it usually meets the face at many different sites. The work of adhesion is the work to part them, or twice the metal's surface energy if that is less. The contact angle follows from it by the Young–Dupré equation.", "method": "r²SCAN+rVV10 with PAW at 450 eV, in the DFT code. The learned potential PET-MAD searched for the face's reconstruction and the film's placing, and DFT relaxed the lowest that it found, with the ceramic's lower half held and the film's outer layers rigid. There is no dipole correction. Each material's crystal and surface energy, and an insulator's band edges, were calculated once beforehand, and aren't among this design's timed runs.", "check_against_measurements": {"summary": "The work of adhesion was compared with published wetting, mostly read at second hand (Samsonov 1980, Xiao 1996, Nicholas 1998, Frage 2002, and others). Nearly all is of liquid drops, whose works were divided by 0.78, the median ratio of the liquids' measured tensions to the calculated surface energies. Only six pairs on these crystals were scored, too few for a verdict. Changes between Ag, Cu, Co and Ni on TiN were 0.89 J/m² off, against 1.68 for predicting none. The one change of substrate was 2.7 J/m² off, against a single doubtful angle for Co on ZrN, so the least change is supported only for a change of metal. On TiN and TiC, Ag, Cu, Co and Sn came out 0.5 to 1.2 J/m² too high. Pairs that reacted in the laboratory or were disputed were left out, though some are allowed here, such as Co on TiC. The angle was not scored, and the height is unchecked. Those six are all on the rock salt structure. Two that were found later, Cu on Mo₂C and Ag on Ti₂SnC, were missed by 0.1 and 0.2 J/m². The second was calculated to wet fully, so its value is just twice silver's surface energy. The other structures are unchecked, as are films of Sb, Bi and compounds.", "properties": {"work of adhesion": {"bar": "missed, with an error in a change of 1.30 J/m² where at most 0.45 was allowed, on 4 independent changes where 8 were needed", "least_change_taken_as_resolved": "1.5 J/m²"}}}, "warnings": ["This face's ending names its highest atoms, or an ionic crystal's highest cation, which needn't make up its whole outer plane."], "caution": "Some of these results are doubtful; see the notes after them.", "work_of_adhesion_J_per_m2": 1.19, "work_to_part_J_per_m2": 3.13, "work_to_part_before_sides_relax_J_per_m2": 3.65, "work_to_part_by_PET_MAD_J_per_m2": 2.87, "given_back_as_sides_relax_J_per_m2": {"film": 0.51, "ceramic": 0.02}, "contact_angle_degrees": 0, "metal_surface_energy_J_per_m2": 0.59, "ceramic_surface_energy_mean_of_both_faces_J_per_m2": 2.14, "first_layer_above_highest_ceramic_atom_angstrom": 2.54, "first_layer_to_nearest_ceramic_atom": {"Sn–Sn": {"least_angstrom": 7.5, "mean_angstrom": 7.72, "film_atoms": 12, "film_atoms_near_the_least": 11, "near_means_within_angstrom": 0.35}, "Sn–Zr": {"least_angstrom": 3.0, "mean_angstrom": 3.17, "film_atoms": 12, "film_atoms_near_the_least": 11, "near_means_within_angstrom": 0.35}, "Sn–C": {"least_angstrom": 4.01, "mean_angstrom": 4.26, "film_atoms": 12, "film_atoms_near_the_least": 11, "near_means_within_angstrom": 0.35}}, "in_the_top_angstrom_of_a_cell_of_the_bare_face": "1 Zr", "area_angstrom2": 107.9, "film_principal_strains": [0.0405, -0.0663], "angle_as_laid_between_film_shortest_in_plane_bond_and_face_shortest_repeat_degrees": 0.0, "k_mesh": [3, 2, 1], "crystals": ["Zr₂SnC is indexed in P63/mmc, with a = 3.366 Å, c = 14.620 Å, as DFT relaxed it. It started from the Materials Project's entry mp-4613, which PET-MAD relaxed first."], "structure_relaxed_by_PET_MAD": {"cell_angstrom": [[-8.414, 2.915, 0.0], [-3.366, -11.658, 0.0], [0.0, 0.0, 35.272]], "elements": ["Sn", "Sn", "Sn", "Sn", "Sn", "Sn", "Sn", "Sn", "Sn", "Sn", "Sn", "Zr", "Zr", "Zr", "Zr", "Zr", "Zr", "Zr", "Zr", "Zr", "Zr", "Zr", "C", "C", "C", "C", "C", "C", "C", "C", "C", "C", "C", "Zr", "Zr", "Zr", "Zr", "Zr", "Zr", "Zr", "Zr", "Zr", "Zr", "Zr", "Sn", "Sn", "Sn", "Sn", "Sn", "Sn", "Sn", "Sn", "Sn", "Sn", "Sn", "Zr", "Zr", "Zr", "Zr", "Zr", "Zr", "Zr", "Zr", "Zr", "Zr", "Zr", "C", "C", "C", "C", "C", "C", "C", "C", "C", "C", "C", "Zr", "Zr", "Zr", "Zr", "Zr", "Zr", "Zr", "Zr", "Zr", "Zr", "Zr", "Sn", "Sn", "Sn", "Sn", "Sn", "Sn", "Sn", "Sn", "Sn", "Sn", "Sn", "Sn", "Sn", "Sn", "Sn", "Sn", "Sn", "Sn", "Sn", "Sn", "Sn", "Sn", "Sn", "Sn", "Sn", "Sn", "Sn", "Sn", "Sn", "Sn", "Sn", "Sn", "Sn", "Sn", "Sn", "Sn", "Sn", "Sn", "Sn", "Sn", "Sn", "Sn", "Sn", "Sn", "Sn", "Sn", "Sn", "Sn"], "positions_angstrom": [[-8.414, -6.799, 5.5], [-3.366, -9.714, 5.5], [-6.731, -3.885, 5.5], [-10.097, -3.885, 5.5], [-5.049, -6.799, 5.5], [-5.049, -0.97, 5.5], [-8.414, -0.97, 5.5], [-3.366, -3.885, 5.5], [-6.731, -9.714, 5.5], [-6.731, 1.944, 5.5], [-1.683, -0.97, 5.5], [-6.731, -7.773, 8.073], [-10.096, -7.773, 8.073], [-5.048, -4.858, 8.073], [-8.414, -4.858, 8.073], [-3.365, -7.773, 8.073], [-3.365, -1.944, 8.073], [-6.731, -1.944, 8.073], [-1.683, -4.858, 8.073], [-5.048, -10.687, 8.073], [-5.048, 0.971, 8.073], [-8.414, 0.971, 8.073], [-5.048, -8.744, 9.316], [-8.414, -8.744, 9.316], [-3.366, -5.829, 9.316], [-6.731, -5.829, 9.316], [-10.097, -5.829, 9.316], [-1.683, -2.914, 9.316], [-5.048, -2.914, 9.316], [-8.414, -2.914, 9.316], [-0.0, 0.0, 9.316], [-3.366, 0.0, 9.316], [-6.731, 0.0, 9.316], [-8.414, -6.801, 10.563], [-3.366, -9.715, 10.563], [-6.731, -3.886, 10.563], [-10.096, -3.886, 10.563], [-5.048, -6.801, 10.563], [-5.048, -0.972, 10.563], [-8.414, -0.972, 10.563], [-3.366, -3.886, 10.563], [-6.731, -9.715, 10.563], [-6.731, 1.943, 10.563], [-1.683, -0.972, 10.563], [-6.727, -7.778, 12.983], [-10.084, -7.783, 12.987], [-5.041, -4.86, 12.984], [-8.403, -4.868, 12.987], [-3.352, -7.784, 12.984], [-3.355, -1.951, 12.985], [-6.727, -1.954, 12.984], [-1.678, -4.869, 12.986], [-5.038, -10.696, 12.985], [-5.047, 0.96, 12.983], [-8.404, 0.963, 12.986], [-8.411, -6.799, 15.419], [-3.354, -9.722, 15.412], [-6.726, -3.879, 15.414], [-10.09, -3.888, 15.41], [-5.044, -6.797, 15.398], [-5.051, -0.976, 15.407], [-8.415, -0.974, 15.41], [-3.365, -3.883, 15.412], [-6.735, -9.716, 15.399], [-6.729, 1.946, 15.418], [-1.678, -0.974, 15.408], [-5.047, -8.751, 16.63], [-8.416, -8.74, 16.67], [-3.363, -5.826, 16.65], [-6.718, -5.824, 16.653], [-10.089, -5.84, 16.672], [-1.686, -2.922, 16.66], [-5.046, -2.912, 16.67], [-8.407, -2.91, 16.663], [0.015, -0.003, 16.676], [-3.37, -0.011, 16.643], [-6.733, -0.009, 16.653], [-6.71, -7.772, 17.891], [-10.089, -7.771, 17.945], [-5.038, -4.851, 17.91], [-8.397, -4.846, 17.901], [-3.376, -7.768, 17.883], [-3.363, -1.941, 17.916], [-6.726, -1.931, 17.926], [-1.686, -4.868, 17.912], [-5.06, -10.7, 17.883], [-5.046, 0.964, 17.889], [-8.421, 0.955, 17.898], [-12.1, -6.652, 20.29], [-15.098, -12.636, 20.37], [-10.14, -7.74, 22.099], [-11.832, -12.723, 20.38], [-15.301, -6.763, 20.262], [-18.439, -12.567, 20.381], [-13.399, -9.749, 20.334], [-10.1, -4.005, 20.268], [-10.149, -10.073, 20.379], [-8.123, -6.629, 20.363], [-16.725, -9.717, 20.389], [-13.433, -3.784, 20.372], [-16.503, -9.575, 23.298], [-13.297, -3.736, 23.289], [-13.449, -9.749, 23.262], [-10.179, -3.96, 23.092], [-10.46, -10.638, 23.886], [-7.865, -5.777, 24.082], [-14.176, -6.87, 22.884], [-15.091, -12.597, 23.338], [-11.588, -6.319, 24.389], [-12.018, -13.085, 23.276], [-16.562, -5.826, 24.046], [-18.166, -12.125, 23.268], [-13.312, -6.995, 26.838], [-14.995, -12.824, 26.838], [-10.508, -7.967, 26.838], [-12.191, -13.796, 26.838], [-16.117, -6.024, 26.838], [-17.8, -11.853, 26.838], [-13.453, -10.153, 26.838], [-11.77, -4.323, 26.838], [-10.648, -11.124, 26.838], [-8.965, -5.295, 26.838], [-16.257, -9.181, 26.838], [-14.574, -3.352, 26.838], [-15.556, -9.424, 29.772], [-13.873, -3.595, 29.772], [-12.752, -10.396, 29.772], [-11.069, -4.566, 29.772], [-9.947, -11.367, 29.772], [-8.264, -5.538, 29.772], [-14.014, -6.752, 29.772], [-15.696, -12.582, 29.772], [-11.209, -7.724, 29.772], [-12.892, -13.553, 29.772], [-16.818, -5.781, 29.772], [-18.501, -11.61, 29.772]]}, "structure_relaxed_by_DFT": {"cell_angstrom": [[-8.414, 2.915, 0.0], [-3.366, -11.658, 0.0], [0.0, 0.0, 35.272]], "elements": ["Sn", "Sn", "Sn", "Sn", "Sn", "Sn", "Sn", "Sn", "Sn", "Sn", "Sn", "Zr", "Zr", "Zr", "Zr", "Zr", "Zr", "Zr", "Zr", "Zr", "Zr", "Zr", "C", "C", "C", "C", "C", "C", "C", "C", "C", "C", "C", "Zr", "Zr", "Zr", "Zr", "Zr", "Zr", "Zr", "Zr", "Zr", "Zr", "Zr", "Sn", "Sn", "Sn", "Sn", "Sn", "Sn", "Sn", "Sn", "Sn", "Sn", "Sn", "Zr", "Zr", "Zr", "Zr", "Zr", "Zr", "Zr", "Zr", "Zr", "Zr", "Zr", "C", "C", "C", "C", "C", "C", "C", "C", "C", "C", "C", "Zr", "Zr", "Zr", "Zr", "Zr", "Zr", "Zr", "Zr", "Zr", "Zr", "Zr", "Sn", "Sn", "Sn", "Sn", "Sn", "Sn", "Sn", "Sn", "Sn", "Sn", "Sn", "Sn", "Sn", "Sn", "Sn", "Sn", "Sn", "Sn", "Sn", "Sn", "Sn", "Sn", "Sn", "Sn", "Sn", "Sn", "Sn", "Sn", "Sn", "Sn", "Sn", "Sn", "Sn", "Sn", "Sn", "Sn", "Sn", "Sn", "Sn", "Sn", "Sn", "Sn", "Sn", "Sn", "Sn", "Sn", "Sn", "Sn"], "positions_angstrom": [[-8.414, -6.799, 5.5], [-3.366, -9.714, 5.5], [-6.731, -3.885, 5.5], [-10.097, -3.885, 5.5], [-5.049, -6.799, 5.5], [-5.049, -0.97, 5.5], [-8.414, -0.97, 5.5], [-3.366, -3.885, 5.5], [-6.731, -9.714, 5.5], [-6.731, 1.944, 5.5], [-1.683, -0.97, 5.5], [-6.731, -7.773, 8.073], [-10.096, -7.773, 8.073], [-5.048, -4.858, 8.073], [-8.414, -4.858, 8.073], [-3.365, -7.773, 8.073], [-3.365, -1.944, 8.073], [-6.731, -1.944, 8.073], [-1.683, -4.858, 8.073], [-5.048, -10.687, 8.073], [-5.048, 0.971, 8.073], [-8.414, 0.971, 8.073], [-5.048, -8.744, 9.316], [-8.414, -8.744, 9.316], [-3.366, -5.829, 9.316], [-6.731, -5.829, 9.316], [-10.097, -5.829, 9.316], [-1.683, -2.914, 9.316], [-5.048, -2.914, 9.316], [-8.414, -2.914, 9.316], [-0.0, 0.0, 9.316], [-3.366, 0.0, 9.316], [-6.731, 0.0, 9.316], [-8.414, -6.801, 10.563], [-3.366, -9.715, 10.563], [-6.731, -3.886, 10.563], [-10.096, -3.886, 10.563], [-5.048, -6.801, 10.563], [-5.048, -0.972, 10.563], [-8.414, -0.972, 10.563], [-3.366, -3.886, 10.563], [-6.731, -9.715, 10.563], [-6.731, 1.943, 10.563], [-1.683, -0.972, 10.563], [-6.725, -7.771, 12.968], [-10.089, -7.776, 12.97], [-5.042, -4.852, 12.971], [-8.406, -4.855, 12.973], [-3.355, -7.772, 12.971], [-3.361, -1.944, 12.972], [-6.727, -1.943, 12.971], [-1.678, -4.856, 12.973], [-5.04, -10.693, 12.971], [-5.046, 0.964, 12.97], [-8.41, 0.967, 12.972], [-8.41, -6.8, 15.378], [-3.356, -9.724, 15.375], [-6.725, -3.877, 15.383], [-10.093, -3.879, 15.384], [-5.042, -6.796, 15.372], [-5.052, -0.983, 15.385], [-8.415, -0.977, 15.384], [-3.366, -3.883, 15.384], [-6.73, -9.726, 15.369], [-6.733, 1.937, 15.38], [-1.687, -0.986, 15.379], [-5.043, -8.749, 16.61], [-8.413, -8.745, 16.628], [-3.362, -5.82, 16.636], [-6.719, -5.82, 16.622], [-10.088, -5.827, 16.632], [-1.688, -2.916, 16.639], [-5.048, -2.908, 16.651], [-8.409, -2.901, 16.644], [0.006, -0.011, 16.636], [-3.374, -0.012, 16.625], [-6.738, -0.008, 16.635], [-6.712, -7.773, 17.864], [-10.084, -7.77, 17.881], [-5.037, -4.844, 17.903], [-8.396, -4.843, 17.879], [-3.369, -7.77, 17.877], [-3.37, -1.941, 17.931], [-6.73, -1.939, 17.934], [-1.684, -4.846, 17.914], [-5.05, -10.705, 17.861], [-5.054, 0.967, 17.874], [-8.421, 0.962, 17.898], [-12.012, -6.709, 20.254], [-15.107, -12.62, 20.374], [-10.052, -7.681, 22.186], [-11.805, -12.685, 20.388], [-15.259, -6.791, 20.234], [-18.463, -12.609, 20.376], [-13.44, -9.73, 20.35], [-10.103, -3.947, 20.255], [-10.157, -9.91, 20.3], [-8.182, -6.658, 20.262], [-16.788, -9.665, 20.395], [-13.433, -3.807, 20.319], [-16.674, -9.44, 23.388], [-13.208, -3.814, 23.244], [-13.646, -9.792, 23.334], [-10.063, -3.989, 23.133], [-10.67, -10.428, 23.872], [-7.638, -5.851, 24.098], [-13.97, -6.849, 22.827], [-15.04, -12.684, 23.386], [-11.487, -6.29, 24.475], [-11.939, -13.083, 23.366], [-16.432, -5.947, 23.981], [-18.056, -12.102, 23.318], [-13.348, -6.992, 26.802], [-15.03, -12.821, 26.802], [-10.543, -7.963, 26.802], [-12.226, -13.792, 26.802], [-16.152, -6.02, 26.802], [-17.835, -11.849, 26.802], [-13.488, -10.149, 26.802], [-11.805, -4.32, 26.802], [-10.683, -11.121, 26.802], [-9.001, -5.292, 26.802], [-16.292, -9.178, 26.802], [-14.61, -3.348, 26.802], [-15.591, -9.421, 29.735], [-13.909, -3.591, 29.735], [-12.787, -10.392, 29.735], [-11.104, -4.563, 29.735], [-9.982, -11.364, 29.735], [-8.3, -5.534, 29.735], [-14.049, -6.749, 29.735], [-15.732, -12.578, 29.735], [-11.244, -7.72, 29.735], [-12.927, -13.55, 29.735], [-16.854, -5.777, 29.735], [-18.536, -11.607, 29.735]]}, "work_of_adhesion_is_capped": "The calculated work to part is larger than the metal's own work of cohesion, so the work of adhesion is the latter. The work to part is the interface's, and a margin of under about 0.1 J/m² doesn't settle which would break first.", "notes_on_the_results": {"warnings": ["The first layer's atoms have moved sideways against one another by 1.0 Å in rms, so that layer has turned or rearranged under the rest of the film, and the results are for that structure. In PET-MAD this placing takes 2.87 J/m² to part, against a median of 2.84 for all 16.", "The first layer has been pulled out of shape. For 1 of its 12 Sn, the nearest atom of the film's other layers is 3.96 Å away, against 3.03 Å as it was laid. Parting the film just behind that layer wasn't calculated."]}, "run_times": ["search of a film's placings with PET-MAD (136 atoms): 127 s on 16 vCPUs (AMD EPYC).", "r²SCAN+rVV10 relaxation of a slab, 6 runs (48 to 136 atoms): 48 to 859 s each on 16 vCPUs (AMD EPYC, Intel Xeon)."]}